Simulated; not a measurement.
{"formula": "Zn2PaBr8", "space_group": "C2/m", "property": "Bader charges", "method": {"name": "r²SCAN+rVV10, with Bader's analysis of the density", "program": "our DFT code", "known_error": "In our tests on over 100 crystals, our DFT code's and VASP's mean charges of an element differed by 0.01 e in the median, and by about 0.3 e at most, in perchlorates, where our DFT code's match a calculation with all the electrons."}, "notes": ["Sites are numbered by element in the order of the structure's list, and are given only where an element's atoms differ by 0.05 e or more.", "A Bader charge is not an oxidation state: in a salt it's usually smaller, and in an alloy it also counts how the atoms share the space.", "Our own script averages the atoms' charges, and gives any maximum of the density on a bond between two like atoms of a non-metal or metalloid to those atoms.", "The values leave out spin–orbit coupling.", "The remaining notes are on the crystal's structure and ground state.", "Few compounds of Pa have been made, so a missing competing phase is likelier than usual.", "A partly filled 5f shell has several states in r²SCAN, and a calculation can end in one that is up to 0.1 eV per atom above the lowest, with another gap and another ranking of the magnetic orders.", "r²SCAN puts the filled 5f levels of protactinium too high and the empty ones too low, so the real gap may be much wider than r²SCAN's, as it was by 1.5 to 2 eV in our tests of three dioxides.", "With spin–orbit coupling a gap in r²SCAN+rVV10 is usually too narrow, so it needn't be nearer the real one than the gap without.", "r²SCAN+rVV10 can choose the wrong magnetic order, or give one to a crystal that really has none."], "caution": "The crystal's structure or ground state is in some doubt; see the notes after the results.", "structure": {"cell": {"a": 7.239, "b": 11.282, "c": 10.118, "beta": 105.61}, "sites": [["Zn", "4i", 0.0471, 0, 0.6611], ["Pa", "2a", 0, 0, 0], ["Br", "4i", 0.2576, 0, 0.514], ["Br", "4i", 0.3729, 0, 0.1476], ["Br", "8j", 0.0819, 0.1706, 0.8121]], "relaxed_in": "r²SCAN+rVV10", "starting_structure": "a calculated one from the Alexandria database"}, "values": {"mean_charges_e": {"Zn": 1.01, "Pa": 2.3, "Br": -0.54}, "charges_of_unlike_sites_e": {"Br1": -0.5, "Br2": -0.58, "Br3": -0.55}, "mean_basin_volumes_Å3": {"Zn": 13.4, "Pa": 20.8, "Br": 39.2}}, "ground_state": {"method": "r²SCAN+rVV10", "program": "our DFT code", "energy_above_hull_meV_per_atom": 62, "magnetic_order": "ferromagnetic", "kind_of_order_is_decided_in_this_method": false}, "notes_on_the_results": {"notes": ["The basins leave out 9% of the cell, where the density is under 0.001 electrons per bohr³.", "The remaining notes are on the crystal's structure and ground state.", "The ground state's moments on protactinium are the spins alone, without the orbital moments that spin–orbit coupling brings. The real moments on protactinium, and their order, may be quite different, or they may vanish.", "The magnetic order is undecided, since the lowest states are too close to rank with confidence."]}, "run_times": {"this_property": ["Our DFT code, r²SCAN+rVV10 single point with Bader charges (11 atoms, 96 k-points, spin-polarised): 35 s on 16 vCPUs (Intel Xeon)."]}}